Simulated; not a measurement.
{"property": "core-level binding energies and their shifts (XPS)", "surface": "bare TiN(100)", "species": "SiHCl3 (trichlorosilane), adsorbed whole. Its Si is bonded to 1 N of the surface; 3 of its Cl are each bonded to 1 Ti of the surface; its H is bonded to 1 Ti of the surface.", "structure_from": "r²SCAN+rVV10 in our DFT code relaxed it, after a search with a learned potential. It's the lowest structure found in which the adsorbate stays whole, but the search also met a lower product of a reaction. In that functional it lies at -1.97 eV from the clean slab and the free adsorbate.", "series": ["Core levels after adsorption of the chlorosilanes on bare TiN(100), changing the number of Cl", "Core levels after adsorption of SiHCl3 on the metals, nitrides and oxides that meet in selective deposition, changing the surface"], "slab": "The slab was cut from the bulk crystal, with 4 atomic layers. The lowest 2 are held at the bulk's places. Here its cell has 52 Ti, 52 N, Si, H and 3 Cl in all, on 1.16 nm², which makes 0.86 of the added species per nm².", "definition": "A binding energy is the energy that takes one electron out of that atom's core shell, with the other electrons relaxed and the nuclei held, as in the main line of an X-ray photoelectron spectrum (XPS). It counts from the Fermi level. For a shift from a gas, the clean face's work function is added. A shift is this line less the other, so that a positive one is a higher binding energy. Its initial-state part is the change in the depth of the shell's Kohn–Sham level without a hole, and its final-state part is the rest, which is negative where the hole is better screened. Satellites, multiplets and vibrations are left out.", "method": "Plane-wave PAW DFT in VASP 6.6.1, in r²SCAN, RPBE and PBEsol, all on that one structure, with a cutoff of 450 eV, real-space projectors, Gaussian smearing of 0.15 eV, a Γ-centred 3×3 mesh, and the Coulomb kernel cut off across the vacuum. The PAW files are Ti_sv, N_GW, Si_GW, H and Cl_GW. Each energy is the difference of two self-consistent total energies, with and without the hole (ΔSCF). The hole is spherical and has no spin, and the rest of the core is frozen. The runs have no spin. The electron goes to the Fermi level. Our own classical correction, for a charge and its mirror image with the calculated dipole, takes out the repulsion of the hole's periodic images. Charges are Bader's, from critic2, and count the hole's own. They're only a rough guide to a shift, since a hole makes its atom's basin swell, and the border between two atoms of one element moves easily. So a species' gain of Bader electrons overstates what the hole draws from the slab, most of all where its atom is bonded to the surface. A bond here is a distance within about 0.4 Å of the sum of two covalent radii.", "scale": "The calculation gives only differences, so each functional is made to match one measured line of each element, which no shift depends on: Si 2p3/2 at 107.1 eV in SiH4 gas (our estimate from the 107.3 eV that Ozaki et al., 2016 give for Si 2p, which we take for the doublet's centre); Cl 2p3/2 at 207.39 eV in HCl gas (as given by Beach, 1985); Ti 2p3/2 at 453.8 eV from the Fermi level in titanium (as given by the X-Ray Data Booklet); N 1s at 405.52 eV in NH3 gas (as given by Jana and Herbert, 2023).", "known_errors": "Our lab check was on faces of metals, clean and with atoms or small molecules. r²SCAN missed 19 measured shifts of the substrate's own top atoms by 0.07 eV on average, or 20% of their mean size (RPBE by 0.06 eV and PBEsol by 0.06 eV), and by 0.1 at most, and had the right sign in 15 of the 15 of 0.2 eV or more. It missed 34 binding energies by 0.20 eV on average, or 0.05% (RPBE by 0.26 eV and PBEsol by 0.27 eV), and by 0.7 at most. In a change of those from one species or surface to another it missed by 0.29 eV, or 23% of the changes' mean size. That met our own marks. It had no case like this one, with such a species on this sort of substrate, so these values' errors may be larger. The scale of Ti is set in a metallic crystal, and carries over to other materials less well. On such scales r²SCAN's binding energies of gases were off from measurements by -0.1 to +0.1 eV for Sn, -1.2 to -0.3 eV for Ti, -1.1 to -0.3 eV for Cr, +0.3 to +0.4 eV for Fe and +0.2 to +0.9 eV for Co (at most 0.3%), and no other element was tested. A distance between such a line and another element's has that error too, and shifts between like compounds should be surer. On the molecules by which we chose the PAW files, r²SCAN's shifts differed on average from those of all-electron PySCF, whose whole core relaxes, by 0.18 eV for Si (7%; 6 molecules; 0.11 eV in the final-state part alone), 0.09 eV for Cl (3%; 7 molecules; 0.03 eV in the final-state part alone), 0.09 eV for Ti (3%; 3 molecules; 0.10 eV in the final-state part alone) and 0.04 eV for N (1%; 8 molecules; 0.02 eV in the final-state part alone). In tests on Al, Cu or Ru, a line moved by 0.02 eV on average and 0.07 at most with the holes twice as far apart, at the same coverage (6 holes, in PBEsol); by 0.01 eV on average and 0.02 at most with a finer k-mesh (6 holes, in PBEsol); by 0.04 eV on average and 0.14 at most with a cutoff of 600 eV and exact projectors (6 holes, in r²SCAN). At the top of a tall species the holes' distance moved one by 0.11 eV. No thicker slab of a metal was tested. No shift of a surface species from a free molecule was checked against measurements, and such a one also has the error of the face's vacuum level. The lines are for this coverage, and include the field of the species in the other cells. In three PBEsol tests outside metals, a quarter of the coverage moved a line by 0.14 to 0.37 eV, or 14 to 27% of the species' change to the vacuum level. A line also depends on its structure: bonds 0.02 Å shorter moved one molecule's Hf 4f by 0.22 eV.", "substrate": {"about": "Its own lines are of a hole in a supercell of 128 atoms of the bulk crystal, at the slab's calculated lattice. The scales' crystals have lattices of their own, so even a pure metal's line can differ a little from the one that sets its scale.", "binding_energy_eV": {"Ti 2p3/2": {"r²SCAN": 454.73, "RPBE": 454.75, "PBEsol": 454.76}, "N 1s": {"r²SCAN": 397.22, "RPBE": 397.22, "PBEsol": 397.43}}, "clean_face's_work_function_eV": {"r²SCAN": 2.71, "RPBE": 2.63, "PBEsol": 2.91}, "work_function_with_the_species_in_r²SCAN_eV": 3.49}, "lines": [{"line": "Si 2p3/2", "atom": "Si1", "which_is": "Si in SiHCl3, bonded to H and 3 Cl, and to N of the surface", "atoms_like_it_with_itself": 1, "bond_lengths_ang": {"H": [1.54], "Cl": [2.19, 2.19, 2.27], "surface N": [1.72]}, "height_over_the_clean_face's_outermost_heavy_atom_ang": 1.9, "binding_energy_eV": {"r²SCAN": 101.94, "RPBE": 101.79, "PBEsol": 101.8}, "shifts": [{"from": "free SiHCl3's Si bonded to H and 3 Cl", "eV": {"r²SCAN": -4.9, "RPBE": -4.91, "PBEsol": -4.68}, "initial-state_part_in_r²SCAN_eV": -1.09, "final-state_part_in_r²SCAN_eV": -3.81}], "in_r²SCAN": {"bader_charge_without_and_with_the_hole_e": [2.79, 1.79], "species'_gain_of_bader_electrons_with_the_hole": 1.21, "correction_for_the_hole's_images_already_included_eV": 0.0}}, {"line": "Cl 2p3/2", "atom": "Cl2", "which_is": "Cl in SiHCl3, bonded to Si, and to Ti of the surface", "atoms_like_it_with_itself": 3, "bond_lengths_ang": {"Si": [2.19], "surface Ti": [2.67]}, "height_over_the_clean_face's_outermost_heavy_atom_ang": 2.6, "binding_energy_eV": {"r²SCAN": 199.9, "RPBE": 199.78, "PBEsol": 199.76}, "shifts": [{"from": "free SiHCl3's Cl bonded to Si", "eV": {"r²SCAN": -3.99, "RPBE": -4.1, "PBEsol": -3.92}, "initial-state_part_in_r²SCAN_eV": -1.21, "final-state_part_in_r²SCAN_eV": -2.78}], "in_r²SCAN": {"bader_charge_without_and_with_the_hole_e": [-0.75, -0.1], "species'_gain_of_bader_electrons_with_the_hole": 0.7, "range_of_the_like_atoms'_initial-state_shifts_from_this_one_eV": [-0.31, 0.0], "correction_for_the_hole's_images_already_included_eV": -0.01}}, {"line": "Ti 2p3/2", "atom": "Ti3", "which_is": "surface Ti bonded to 5 N, and to Cl of the species", "atoms_like_it_with_itself": 3, "bond_lengths_ang": {"N": [2.01, 2.05, 2.12, 2.14, 2.26], "species Cl": [2.67]}, "height_over_the_clean_face's_outermost_heavy_atom_ang": -0.1, "binding_energy_eV": {"r²SCAN": 454.73, "RPBE": 454.74, "PBEsol": 454.74}, "shifts": [{"from": "the substrate's own line", "eV": {"r²SCAN": 0.0, "RPBE": -0.01, "PBEsol": -0.01}, "initial-state_part_in_r²SCAN_eV": 0.08, "final-state_part_in_r²SCAN_eV": -0.08}], "in_r²SCAN": {"bader_charge_without_and_with_the_hole_e": [1.81, 1.43], "range_of_the_like_atoms'_initial-state_shifts_from_this_one_eV": [0.0, 0.06], "correction_for_the_hole's_images_already_included_eV": 0.0}}, {"line": "N 1s", "atom": "N4", "which_is": "surface N bonded to 5 Ti, and to Si of the species", "atoms_like_it_with_itself": 1, "bond_lengths_ang": {"Ti": [2.23, 2.26, 2.26, 2.27, 2.27], "species Si": [1.72]}, "height_over_the_clean_face's_outermost_heavy_atom_ang": 0.2, "binding_energy_eV": {"r²SCAN": 397.66, "RPBE": 397.6, "PBEsol": 397.79}, "shifts": [{"from": "the substrate's own line", "eV": {"r²SCAN": 0.45, "RPBE": 0.38, "PBEsol": 0.36}, "initial-state_part_in_r²SCAN_eV": 0.09, "final-state_part_in_r²SCAN_eV": 0.36}], "in_r²SCAN": {"bader_charge_without_and_with_the_hole_e": [-2.07, -1.65], "correction_for_the_hole's_images_already_included_eV": 0.0}}, {"line": "Ti 2p3/2", "atom": "Ti5", "which_is": "surface Ti bonded to 5 N and H", "atoms_like_it_with_itself": 1, "bond_lengths_ang": {"N": [2.02, 2.03, 2.11, 2.13, 2.27], "H": [2.16]}, "height_over_the_clean_face's_outermost_heavy_atom_ang": -0.1, "binding_energy_eV": {"r²SCAN": 454.71, "RPBE": 454.72, "PBEsol": 454.72}, "shifts": [{"from": "the substrate's own line", "eV": {"r²SCAN": -0.02, "RPBE": -0.03, "PBEsol": -0.04}, "initial-state_part_in_r²SCAN_eV": 0.05, "final-state_part_in_r²SCAN_eV": -0.07}], "in_r²SCAN": {"bader_charge_without_and_with_the_hole_e": [1.79, 1.42], "correction_for_the_hole's_images_already_included_eV": 0.0}}], "agreement_of_the_functionals": {"shifts_whose_sign_they_agree_on": 3, "shifts_whose_sign_they_disagree_on": 0, "other_shifts_within_0.1_eV_of_zero_in_one_or_more": 2, "their_mean_span": "0.11 eV, or 6% of the shifts' mean size"}, "clean_face's_top_atoms'_binding_energies_in_r²SCAN_eV": ["N bonded to 5 Ti, 0.0 Å deep: 396.83", "Ti bonded to 5 N, 0.2 Å deep: 454.80", "N bonded to 6 Ti, 2.2 Å deep: 397.44", "Ti bonded to 6 N, 2.2 Å deep: 454.55"], "structure": {"about": "In Å, with z along the outward normal. The atoms with lines are numbered, and the rest of the species and the slab's nearest atoms follow.", "cell_ang": [[10.77, 0.0, 0.0], [0.0, 10.77, 0.0], [0.0, 0.0, 19.0]], "atoms": ["Si1 0.00 0.00 0.00", "Cl2 0.45 -2.03 0.68", "Ti3 -0.59 2.17 -1.97", "N4 -0.19 -0.04 -1.71", "Ti5 2.02 0.39 -1.99", "H 1.51 0.30 0.11", "Cl -0.36 2.05 0.68", "Cl -2.14 -0.43 0.61", "N -1.00 4.14 -1.88", "N 3.99 0.80 -1.87", "N 1.90 0.38 -4.02", "N -0.58 2.04 -4.02", "N 2.34 -1.70 -1.92", "N 1.51 2.46 -1.92", "N -2.67 1.64 -1.92", "Ti -2.36 -0.46 -1.96", "Ti 0.27 -2.23 -1.97", "Ti -0.17 -0.03 -3.98", "Ti -0.99 4.09 -4.03", "Ti 3.96 0.80 -4.03", "Ti 2.30 -1.68 -4.03", "Ti 1.09 4.55 -2.04", "Ti 1.48 2.43 -4.03", "Ti -3.08 3.70 -2.04", "Ti 3.56 2.88 -2.04", "Ti 4.42 -1.28 -2.04", "Ti -2.63 1.61 -4.03", "N -1.83 -2.54 -1.92", "N -2.23 -0.44 -4.01", "N 0.25 -2.10 -4.02", "N -4.33 -0.87 -1.88", "N 0.68 -4.20 -1.88"]}, "run_times": ["the ground state of a slab in VASP, in PBEsol and then RPBE and then r²SCAN (109 atoms): 4,297 s on 16 vCPUs (Intel Xeon).", "a core hole of a slab in VASP, in PBEsol and then RPBE and then r²SCAN, 5 runs (109 atoms): 1,452 to 4,439 s each on 16 vCPUs (AMD EPYC, Intel Xeon)."]}